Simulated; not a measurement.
{"formula": "Mg2CdS3", "space_group": "Fdd2", "property": "point defect", "of": {"defect": "Cd vacancy"}, "method": {"name": "r²SCAN supercell at one k-point, searched from several starting structures in PBEsol, corrected for its size, and set against HSE06's band edges", "program": "VASP 6.6.1, with our DFT code for the band edges and the permittivity, and pydefect 0.10.1 for the correction", "known_error": "This sort of defect wasn't checked systematically, but donors' levels deeper than 0.1 eV were 0.4 eV from measured ones on average, and anion vacancies' 0.6 eV, and localised holes were up to 0.8 eV too deep; formation energies were 0.5 eV off for Schottky and Frenkel pairs, nearly all in halides, and a like calculation of neutral oxygen vacancies was 0.8 eV off."}, "notes": ["Charges from +4 to −2 were calculated, in a supercell of 72 atoms whose images lie 11.5 Å apart. There, at one mean-value k-point, away from Γ, VASP relaxed 53 defect structures with PBEsol, and then, with r²SCAN, the best at each charge that the defect held. A relaxation stops, often at its first step in the second functional, once it is predicted to gain under 4 meV more in the first or 8 meV in the second, and that gain is counted. One that runs out of steps may have up to 50 meV left. The size correction (after Kumagai and Oba) uses a static permittivity of 7.0 to 7.1 by axis.", "The remaining notes are on the crystal's structure and ground state.", "The gap in r²SCAN is typically 20 to 30% too narrow, by our tests."], "caution": "Some of these results are doubtful; see the notes after them.", "structure": {"cell": {"a": 8.102, "b": 24.308, "c": 11.464}, "sites": [["Mg", "8a", 0, 0, 0], ["Mg", "8a", 0, 0, 0.4994], ["Mg", "16b", 0.0008, 0.166, 0.4989], ["Cd", "16b", 0.0007, 0.3319, 0.4992], ["S", "16b", 0.0003, 0.2464, 0.3703], ["S", "16b", 0.0077, 0.0814, 0.8751], ["S", "16b", 0.0073, 0.4171, 0.8775]], "relaxed_in": "r²SCAN", "starting_structure": "a calculated one from the Alexandria database"}, "values": {"host_band_gap_eV": 3.57, "stable_charges": [4, 3, 2, -1, -2], "further_charges_may_be_stable": true, "transition_levels": [{"charges": "+4/+3", "above_valence_band_eV": 0.04, "below_conduction_band_eV": 3.53}, {"charges": "+3/+2", "above_valence_band_eV": 0.19, "below_conduction_band_eV": 3.38}, {"charges": "+2/-1", "above_valence_band_eV": null, "below_conduction_band_eV": null}, {"charges": "-1/-2", "above_valence_band_eV": 2.1, "below_conduction_band_eV": 1.47, "kind": "hole localised at the defect"}], "formation_energy_with_fermi_level_at_valence_band_top_eV": {"+4": 0.78, "+3": 0.82, "+2": 1.01, "+1": 2.37, "0": 3.13, "-1": 3.97, "-2": 6.07}, "formation_energy_with_fermi_level_in_mid_gap_eV": 2.18, "growth_for_these_energies": {"favours_the_defect": "most", "chemical_potentials_from_elements_at_0_K_eV": {"Cd": -1.62}, "in_equilibrium_with": ["the phases into which the crystal would decompose, in its place", "elemental S", "solid CdS from the Materials Project"]}, "opposite_growth": {"chemical_potentials_from_elements_at_0_K_eV": {"Cd": 0.0}, "in_equilibrium_with": ["the phases into which the crystal would decompose, in its place", "elemental Cd"], "adds_to_formation_energy_eV": 1.62}, "unpaired_electrons": {"+4": 0, "+3": 1, "+2": 0, "-1": 1, "-2": 0}, "capture_of_a_carrier": {"charge_before": -1, "captures": "electron", "zero_phonon_line_eV": 1.47, "relaxation_energy_eV": 0.6, "mean_phonon_energy_meV": 36, "huang_rhys_factor": 16.7, "classical_barrier_to_nonradiative_capture_eV": 0.31, "emission_peak_if_radiative_eV": 0.87, "emission_width_at_300_K_eV": 0.45}}, "ground_state": {"method": "r²SCAN", "program": "our DFT code", "energy_above_hull_meV_per_atom": 21, "magnetic_order": "none"}, "notes_on_the_results": {"notes": ["Aligned by the mean electrostatic potential, HSE06's valence-band top lies 0.42 eV below r²SCAN's, and its conduction-band bottom 0.08 eV above r²SCAN's, whose gap is 3.07 eV with the supercell's settings. Unless it is said below, a deep level stays put while those edges move, so its depth changes by that edge's shift.", "The level (+2/−1) isn't settled, since if the localised hole comes out too deep, it comes out too near the valence band. The crossing (+2/−2) doesn't depend on that, and lies 1.27 eV above the valence-band top. At the level (−1/−2) the hole is localised on a single S (one with 3 Mg neighbours). Its energy is taken from the orbital that it empties, in the distorted cell with that orbital filled, since r²SCAN would spread it out, and moves with the valence-band top from r²SCAN to HSE06.", "At a charge of −2, its 4 nearest S (at first 2.55 Å away) move about 0.05 Å inwards. At a charge of +2, one S atom nearby moves 2.5 Å, into the empty site, and then has 2 S at 2.10 Å. At a charge of +3, with one unpaired electron and 81% of the atoms' spin on two S, one S atom nearby moves 2.7 Å, into the empty site, and then has 2 S at 2.07 to 2.11 Å. At a charge of +4, one S atom nearby moves 2.3 Å, into the empty site, and then has 2 S at 1.99 to 2.12 Å, while one other S atom moves 2.3 Å towards the site, and 4 atoms have between them formed 3 S–S bonds of 1.99 to 2.12 Å. At a charge of −1 the defect has the localised hole. 85% of its orbital is on one S. The S's 3 bonds to Mg, of 2.37 Å, lengthen by 0.13 Å. The S moves 0.26 Å relative to those neighbours.", "At a charge of 0 it or the atoms near it can rearrange, but the best such structure that was found misses being stable by 0.15 eV where it comes nearest: one S atom nearby moves 1.1 Å, and then has 1 S at 2.12 Å and 1 Mg at 2.52 Å, while one other S atom moves 0.9 Å.", "These energies put the crystal 21 meV per atom above its competing phases of other formulas, which is within the functional's error, so it is taken as level with them, which narrows the chemical potentials' range or fixes them.", "At a charge of −1 the defect can capture an electron from the conduction-band bottom, which frees 1.47 eV. The atoms then move, by 2.9 amu^½ Å in mass-weighted distance, and give 0.60 eV to phonons, so the emission peaks at 0.87 eV. Of that relaxation, 0.14 eV is the correction for the cell's size, mostly for the ions' polarisation beyond it. The motion and its forces are only those within the cell. By the forces that set off that motion, the phonons' mean energy is 36 meV, and so the Huang–Rhys factor is 17. That makes the band 0.35 eV wide at half its height in the cold, and 0.45 eV at 300 K. The two states' parabolas cross 0.31 eV up, which is the classical barrier to capture without light. Any error in HSE06's gap passes into these energies. Stiff modes rule the phonons' mean energy, so the Huang–Rhys factor is a lower bound. In our tests in GaN, this method's emission peaks were 0.15 to 0.9 eV too low.", "At a charge of 0 or above, the vacancy's holes can bond the anions around it in many ways. So further starting structures brought those anions together, or moved one towards the empty site. The most promising new structures, if any, were also relaxed in r²SCAN, and count where it finds them clearly lower. A still lower one isn't ruled out. That near the valence-band top, and at so high a charge, (+4/+3) and (+3/+2) may not lie in the gap at all, given the error of the correction for the cell's size.", "With the Fermi level at the valence-band top, Mg on Cd's site and a distant vacancy of Mg together cost 0.6 eV less, so there this vacancy may turn into such a pair.", "These numbers aren't settled, and are only for information. Counted from the valence-band top, the runs put the level (+2/−1) at 0.99 eV.", "With the Fermi level less than 0.54 eV below the conduction-band bottom its energy is below zero, so it would form until it had pushed the Fermi level back.", "The size correction reaches 3.0 eV, so the energy at a charge of +4 and +3 is less sure. The level (+4/+3) lies inside r²SCAN's own valence band, and would leave the gap if it moved with that edge to HSE06's. The level (+3/+2) lies inside r²SCAN's own valence band, and would leave the gap if it moved with that edge to HSE06's. The charge +3 is stable by only 0.07 eV, which is within this method's error, so it may not be stable at all. Only the nearest neighbours are listed, so longer bonds may be left out. HSE06 often makes so wide a gap too narrow, by a few tenths of an eV or, in the widest, by over 2 eV, so levels may lie further from one edge or both than is given, and one just inside the true gap may be missed. The edges' error also passes into the formation energies of charged states, and of those with a shallow or localised carrier."]}, "run_times": {"this_property": ["Our DFT code, r²SCAN single point (24 atoms, 25 k-points): 18 s on 4 vCPUs (Intel Xeon 6975P-C).", "Our DFT code, HSE06 single point (24 atoms, 15 k-points): 1.9 min on 16 vCPUs (Intel Xeon).", "Our DFT code, r²SCAN single point with band energies (24 atoms, 32 k-points, bands at 4 k-points): 29 s on 4 vCPUs (Intel Xeon 6975P-C).", "Our DFT code, r²SCAN DFPT Γ-point phonons, permittivity and Born charges with their ground state (24 atoms, 25 k-points, further k-points of its own for the field's response): 98 s on 16 vCPUs (AMD EPYC).", "pydefect, finite-size charge corrections, 56 runs: 1 to 4 s each on 4 vCPUs, summing to 2.1 min.", "Its runs, timed or not, include those on the perfect crystal, and any on an element, but not those behind its hull of competing phases."]}}